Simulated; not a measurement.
{"series": "A free film of wurtzite (P6₃mc) ZnO with (0001) faces, 7 layers of cations thick, in a 2×2 cell, at its crystal's own lattice, with 2 × (OH⁻ added on the polarisation's positive face and H⁺ added on its negative one) in the cell, doped with 1 × (a dopant's neutral group) in the cell", "what_changes": "the dopant", "about": "These values are gathered from the members' own records, and the series may have further members that aren't given here. A pair of members is compared in the methods that have both. The methods disagree on it if two put it in opposite orders, each by more than any stated margin, and it's otherwise too close to tell if one is within that margin. Signs are counted likewise. A percentage is null where the mean size is within the margin. Agreement between methods doesn't show that they're right.", "quantities": [{"quantity": "the segregation energy from the middle to the top layer, in eV for each atom of the first-named dopant", "methods_and_checks": ["Single points, in VASP unless another code is named, on r²SCAN+rVV10 structures that the learned potential PET-MAD searched, at 0 K with static nuclei. One-shot HSE06 is HSE06's energy and levels on r²SCAN+rVV10's orbitals, without self-consistency. Each member is in the lowest form that was found to keep its phase and its dopants' depth, and their sites in those needn't be alike. r²SCAN+rVV10's segregation energies, against 4 estimated from annealed surfaces (Y in ZrO2 and Al2O3, Ca in MgO and Mg in Al2O3): 143% off on average (our mark is 50%), and 3 are too large in size; 4 of 4 have the right sign. This missed our marks. Their trends across dopants, and the solution energies, are unchecked. A search with twice the effort, from another seed, found a lower form, by over 0.05 eV a cell, in 3 of 35 of the dopants' depths that keep their phase. The largest gain was 1.05 eV a cell, or 70% of their mean solution energy."], "members": [{"member": "2 N for O and 1 O vacancy", "note": "Its record lists doubts. Its top is the polarisation's positive face.", "r²SCAN+rVV10": -1.994, "r²SCAN": -1.951, "PBEsol": -1.791, "LDA": -1.946, "one-shot HSE06": -2.02}, {"member": "1 Be for Zn", "note": "Its top is the polarisation's positive face.", "r²SCAN+rVV10": -0.185, "r²SCAN": -0.22, "PBEsol": -0.161, "LDA": -0.15, "one-shot HSE06": -0.299}, {"member": "1 Ca for Zn", "note": "Its top is the polarisation's positive face.", "r²SCAN+rVV10": -1.249, "r²SCAN": -1.234, "PBEsol": -1.148, "LDA": -1.159, "one-shot HSE06": -1.236}, {"member": "1 Mg for Zn", "note": "Its top is the polarisation's positive face.", "r²SCAN+rVV10": -0.282, "r²SCAN": -0.255, "PBEsol": -0.277, "LDA": -0.312, "one-shot HSE06": -0.222}, {"member": "1 Ga for Zn and 1 N for O", "note": "Its top is the polarisation's positive face.", "r²SCAN+rVV10": -0.315, "r²SCAN": -0.346, "PBEsol": -0.352, "LDA": -0.3, "one-shot HSE06": -0.375}, {"member": "1 In for Zn and 1 N for O", "note": "Its top is the polarisation's positive face.", "r²SCAN+rVV10": -1.064, "r²SCAN": -1.096, "PBEsol": -0.966, "LDA": -0.962, "one-shot HSE06": -0.994}], "agreement": {"margin": 0.03, "all methods": {"on_each_member's_sign": {"agree": 6, "disagree": 0}, "on_each_pair's_order": {"agree": 13, "disagree": 1, "too_close_to_tell": 1}}, "r²SCAN against r²SCAN+rVV10": {"on_each_member's_sign": {"agree": 6, "disagree": 0}, "on_each_pair's_order": {"agree": 15, "disagree": 0}, "mean_difference": -0.00217, "mean_absolute_difference_as_percent_of_the_mean_size": 3.6, "mean_absolute_difference_in_changes_between_members_as_percent_of_their_mean_size": 4.8}, "PBEsol against r²SCAN+rVV10": {"on_each_member's_sign": {"agree": 6, "disagree": 0}, "on_each_pair's_order": {"agree": 15, "disagree": 0}, "mean_difference": 0.0657, "mean_absolute_difference_as_percent_of_the_mean_size": 9.2, "mean_absolute_difference_in_changes_between_members_as_percent_of_their_mean_size": 12.3}, "LDA against r²SCAN+rVV10": {"on_each_member's_sign": {"agree": 6, "disagree": 0}, "on_each_pair's_order": {"agree": 14, "disagree": 0, "too_close_to_tell": 1}, "mean_difference": 0.0433, "mean_absolute_difference_as_percent_of_the_mean_size": 6.3, "mean_absolute_difference_in_changes_between_members_as_percent_of_their_mean_size": 7.1}, "one-shot HSE06 against r²SCAN+rVV10": {"on_each_member's_sign": {"agree": 6, "disagree": 0}, "on_each_pair's_order": {"agree": 14, "disagree": 1}, "mean_difference": -0.0095, "mean_absolute_difference_as_percent_of_the_mean_size": 6.7, "mean_absolute_difference_in_changes_between_members_as_percent_of_their_mean_size": 10.4}}}, {"quantity": "the segregation energy from the middle to the bottom layer, in eV for each atom of the first-named dopant", "methods_and_checks": ["Single points, in VASP unless another code is named, on r²SCAN+rVV10 structures that the learned potential PET-MAD searched, at 0 K with static nuclei. One-shot HSE06 is HSE06's energy and levels on r²SCAN+rVV10's orbitals, without self-consistency. Each member is in the lowest form that was found to keep its phase and its dopants' depth, and their sites in those needn't be alike. r²SCAN+rVV10's segregation energies, against 4 estimated from annealed surfaces (Y in ZrO2 and Al2O3, Ca in MgO and Mg in Al2O3): 143% off on average (our mark is 50%), and 3 are too large in size; 4 of 4 have the right sign. This missed our marks. Their trends across dopants, and the solution energies, are unchecked. A search with twice the effort, from another seed, found a lower form, by over 0.05 eV a cell, in 3 of 35 of the dopants' depths that keep their phase. The largest gain was 1.05 eV a cell, or 70% of their mean solution energy."], "members": [{"member": "2 N for O and 1 O vacancy", "note": "Its record lists doubts. Its top is the polarisation's positive face.", "r²SCAN+rVV10": -1.356, "r²SCAN": -1.328, "PBEsol": -1.17, "LDA": -1.288, "one-shot HSE06": -1.405}, {"member": "1 Be for Zn", "note": "Its top is the polarisation's positive face.", "r²SCAN+rVV10": -0.35, "r²SCAN": -0.357, "PBEsol": -0.293, "LDA": -0.299, "one-shot HSE06": -0.397}, {"member": "1 Ca for Zn", "note": "Its top is the polarisation's positive face.", "r²SCAN+rVV10": -0.189, "r²SCAN": -0.168, "PBEsol": -0.146, "LDA": -0.163, "one-shot HSE06": -0.135}, {"member": "1 Mg for Zn", "note": "Its top is the polarisation's positive face.", "r²SCAN+rVV10": -0.006, "r²SCAN": 0.021, "PBEsol": 0.041, "LDA": 0.016, "one-shot HSE06": 0.046}, {"member": "1 Ga for Zn and 1 N for O", "note": "Its top is the polarisation's positive face.", "r²SCAN+rVV10": -1.267, "r²SCAN": -1.285, "PBEsol": -1.151, "LDA": -1.209, "one-shot HSE06": -1.303}, {"member": "1 In for Zn and 1 N for O", "note": "Its top is the polarisation's positive face.", "r²SCAN+rVV10": -1.138, "r²SCAN": -1.156, "PBEsol": -1.029, "LDA": -1.103, "one-shot HSE06": -1.184}], "agreement": {"margin": 0.03, "all methods": {"on_each_member's_sign": {"agree": 5, "disagree": 0, "too_close_to_tell": 1}, "on_each_pair's_order": {"agree": 14, "disagree": 0, "too_close_to_tell": 1}}, "r²SCAN against r²SCAN+rVV10": {"on_each_member's_sign": {"agree": 5, "disagree": 0, "too_close_to_tell": 1}, "on_each_pair's_order": {"agree": 15, "disagree": 0}, "mean_difference": 0.0055, "mean_absolute_difference_as_percent_of_the_mean_size": 2.8, "mean_absolute_difference_in_changes_between_members_as_percent_of_their_mean_size": 3.6}, "PBEsol against r²SCAN+rVV10": {"on_each_member's_sign": {"agree": 5, "disagree": 0, "too_close_to_tell": 1}, "on_each_pair's_order": {"agree": 14, "disagree": 0, "too_close_to_tell": 1}, "mean_difference": 0.093, "mean_absolute_difference_as_percent_of_the_mean_size": 13.0, "mean_absolute_difference_in_changes_between_members_as_percent_of_their_mean_size": 9.0}, "LDA against r²SCAN+rVV10": {"on_each_member's_sign": {"agree": 5, "disagree": 0, "too_close_to_tell": 1}, "on_each_pair's_order": {"agree": 15, "disagree": 0}, "mean_difference": 0.0433, "mean_absolute_difference_as_percent_of_the_mean_size": 6.0, "mean_absolute_difference_in_changes_between_members_as_percent_of_their_mean_size": 3.2}, "one-shot HSE06 against r²SCAN+rVV10": {"on_each_member's_sign": {"agree": 5, "disagree": 0, "too_close_to_tell": 1}, "on_each_pair's_order": {"agree": 15, "disagree": 0}, "mean_difference": -0.012, "mean_absolute_difference_as_percent_of_the_mean_size": 6.6, "mean_absolute_difference_in_changes_between_members_as_percent_of_their_mean_size": 7.6}}}, {"quantity": "the change in the top's vacuum level over the bottom's, with the dopants in the top layer, in eV", "methods_and_checks": ["Single points, in VASP unless another code is named, on r²SCAN+rVV10 structures that the learned potential PET-MAD searched, at 0 K with static nuclei. One-shot HSE06 is HSE06's energy and levels on r²SCAN+rVV10's orbitals, without self-consistency. Each member is in the lowest form that was found to keep its phase and its dopants' depth, and their sites in those needn't be alike. It hasn't been checked against measurements. A search with twice the effort, from another seed, found a lower form, by over 0.05 eV a cell, in 3 of 35 of the dopants' depths that keep their phase. The largest gain was 1.05 eV a cell, or 70% of their mean solution energy. With hydrogen on the faces, the levels depend on which of several nearly tied arrangements is lowest. In 33 of our first 94 watered films with several forms, those within 0.1 eV of each other differed by over 0.5 eV in the vacuum's step, and by up to 1.9 eV, or 30% of an ionisation energy. A doped film often has several nearly tied forms, and which is lowest can change the vacuum's step by 1 eV, or as much as its whole size."], "members": [{"member": "2 N for O and 1 O vacancy", "note": "Its record lists doubts. Its top is the polarisation's positive face.", "r²SCAN+rVV10": 0.61, "r²SCAN": 0.61, "PBEsol": 0.48, "LDA": 0.5}, {"member": "1 Be for Zn", "note": "Its top is the polarisation's positive face.", "r²SCAN+rVV10": 0.98, "r²SCAN": 0.99, "PBEsol": 0.88, "LDA": 0.89}, {"member": "1 Ca for Zn", "note": "Its top is the polarisation's positive face.", "r²SCAN+rVV10": 0.41, "r²SCAN": 0.42, "PBEsol": 0.38, "LDA": 0.4}, {"member": "1 Mg for Zn", "note": "Its top is the polarisation's positive face.", "r²SCAN+rVV10": -0.12, "r²SCAN": -0.11, "PBEsol": -0.13, "LDA": -0.13}, {"member": "1 Ga for Zn and 1 N for O", "note": "Its top is the polarisation's positive face.", "r²SCAN+rVV10": 1.07, "r²SCAN": 1.08, "PBEsol": 0.98, "LDA": 1.0}, {"member": "1 In for Zn and 1 N for O", "note": "Its top is the polarisation's positive face.", "r²SCAN+rVV10": 1.36, "r²SCAN": 1.37, "PBEsol": 1.24, "LDA": 1.27}], "agreement": {"margin": 0.05, "all methods": {"on_each_member's_sign": {"agree": 6, "disagree": 0}, "on_each_pair's_order": {"agree": 15, "disagree": 0}}, "r²SCAN against r²SCAN+rVV10": {"on_each_member's_sign": {"agree": 6, "disagree": 0}, "on_each_pair's_order": {"agree": 15, "disagree": 0}, "mean_difference": 0.00833, "mean_absolute_difference_as_percent_of_the_mean_size": 1.1, "mean_absolute_difference_in_changes_between_members_as_percent_of_their_mean_size": 0.5}, "PBEsol against r²SCAN+rVV10": {"on_each_member's_sign": {"agree": 6, "disagree": 0}, "on_each_pair's_order": {"agree": 15, "disagree": 0}, "mean_difference": -0.08, "mean_absolute_difference_as_percent_of_the_mean_size": 10.5, "mean_absolute_difference_in_changes_between_members_as_percent_of_their_mean_size": 9.0}, "LDA against r²SCAN+rVV10": {"on_each_member's_sign": {"agree": 6, "disagree": 0}, "on_each_pair's_order": {"agree": 15, "disagree": 0}, "mean_difference": -0.0633, "mean_absolute_difference_as_percent_of_the_mean_size": 8.4, "mean_absolute_difference_in_changes_between_members_as_percent_of_their_mean_size": 7.8}}}, {"quantity": "the solution energy in the middle, against the dopants' and the host's own compounds, in eV for each atom of the first-named dopant", "methods_and_checks": ["Single points, in VASP unless another code is named, on r²SCAN+rVV10 structures that the learned potential PET-MAD searched, at 0 K with static nuclei. One-shot HSE06 is HSE06's energy and levels on r²SCAN+rVV10's orbitals, without self-consistency. Each member is in the lowest form that was found to keep its phase and its dopants' depth, and their sites in those needn't be alike. r²SCAN+rVV10's segregation energies, against 4 estimated from annealed surfaces (Y in ZrO2 and Al2O3, Ca in MgO and Mg in Al2O3): 143% off on average (our mark is 50%), and 3 are too large in size; 4 of 4 have the right sign. This missed our marks. Their trends across dopants, and the solution energies, are unchecked. A search with twice the effort, from another seed, found a lower form, by over 0.05 eV a cell, in 3 of 35 of the dopants' depths that keep their phase. The largest gain was 1.05 eV a cell, or 70% of their mean solution energy."], "members": [{"member": "1 Be for Zn", "note": "Its top is the polarisation's positive face.", "r²SCAN+rVV10": 0.728, "r²SCAN": 0.716, "PBEsol": 0.698, "LDA": 0.864, "one-shot HSE06": 0.762}, {"member": "1 Ca for Zn", "note": "Its top is the polarisation's positive face.", "r²SCAN+rVV10": 0.787, "r²SCAN": 0.76, "PBEsol": 0.638, "LDA": 0.607, "one-shot HSE06": 0.742}, {"member": "1 Mg for Zn", "note": "Its top is the polarisation's positive face.", "r²SCAN+rVV10": 0.245, "r²SCAN": 0.195, "PBEsol": 0.189, "LDA": 0.259, "one-shot HSE06": 0.145}], "agreement": {"margin": 0.03, "all methods": {"on_each_member's_sign": {"agree": 3, "disagree": 0}, "on_each_pair's_order": {"agree": 2, "disagree": 1}}, "r²SCAN against r²SCAN+rVV10": {"on_each_member's_sign": {"agree": 3, "disagree": 0}, "on_each_pair's_order": {"agree": 3, "disagree": 0}, "mean_difference": -0.0297, "mean_absolute_difference_as_percent_of_the_mean_size": 5.1, "mean_absolute_difference_in_changes_between_members_as_percent_of_their_mean_size": 7.0}, "PBEsol against r²SCAN+rVV10": {"on_each_member's_sign": {"agree": 3, "disagree": 0}, "on_each_pair's_order": {"agree": 2, "disagree": 1}, "mean_difference": -0.0783, "mean_absolute_difference_as_percent_of_the_mean_size": 13.4, "mean_absolute_difference_in_changes_between_members_as_percent_of_their_mean_size": 22.0}, "LDA against r²SCAN+rVV10": {"on_each_member's_sign": {"agree": 3, "disagree": 0}, "on_each_pair's_order": {"agree": 2, "disagree": 1}, "mean_difference": -0.01, "mean_absolute_difference_as_percent_of_the_mean_size": 18.8, "mean_absolute_difference_in_changes_between_members_as_percent_of_their_mean_size": 58.3}, "one-shot HSE06 against r²SCAN+rVV10": {"on_each_member's_sign": {"agree": 3, "disagree": 0}, "on_each_pair's_order": {"agree": 2, "disagree": 0, "too_close_to_tell": 1}, "mean_difference": -0.037, "mean_absolute_difference_as_percent_of_the_mean_size": 10.2, "mean_absolute_difference_in_changes_between_members_as_percent_of_their_mean_size": 24.7}}}, {"quantity": "the solution energy in the top layer, against the dopants' and the host's own compounds, in eV for each atom of the first-named dopant", "methods_and_checks": ["Single points, in VASP unless another code is named, on r²SCAN+rVV10 structures that the learned potential PET-MAD searched, at 0 K with static nuclei. One-shot HSE06 is HSE06's energy and levels on r²SCAN+rVV10's orbitals, without self-consistency. Each member is in the lowest form that was found to keep its phase and its dopants' depth, and their sites in those needn't be alike. r²SCAN+rVV10's segregation energies, against 4 estimated from annealed surfaces (Y in ZrO2 and Al2O3, Ca in MgO and Mg in Al2O3): 143% off on average (our mark is 50%), and 3 are too large in size; 4 of 4 have the right sign. This missed our marks. Their trends across dopants, and the solution energies, are unchecked. A search with twice the effort, from another seed, found a lower form, by over 0.05 eV a cell, in 3 of 35 of the dopants' depths that keep their phase. The largest gain was 1.05 eV a cell, or 70% of their mean solution energy."], "members": [{"member": "1 Be for Zn", "note": "Its top is the polarisation's positive face.", "r²SCAN+rVV10": 0.543, "r²SCAN": 0.496, "PBEsol": 0.537, "LDA": 0.714, "one-shot HSE06": 0.463}, {"member": "1 Ca for Zn", "note": "Its top is the polarisation's positive face.", "r²SCAN+rVV10": -0.462, "r²SCAN": -0.474, "PBEsol": -0.51, "LDA": -0.551, "one-shot HSE06": -0.494}, {"member": "1 Mg for Zn", "note": "Its top is the polarisation's positive face.", "r²SCAN+rVV10": -0.037, "r²SCAN": -0.06, "PBEsol": -0.088, "LDA": -0.053, "one-shot HSE06": -0.077}], "agreement": {"margin": 0.03, "all methods": {"on_each_member's_sign": {"agree": 3, "disagree": 0}, "on_each_pair's_order": {"agree": 3, "disagree": 0}}, "r²SCAN against r²SCAN+rVV10": {"on_each_member's_sign": {"agree": 3, "disagree": 0}, "on_each_pair's_order": {"agree": 3, "disagree": 0}, "mean_difference": -0.0273, "mean_absolute_difference_as_percent_of_the_mean_size": 7.9, "mean_absolute_difference_in_changes_between_members_as_percent_of_their_mean_size": 3.5}, "PBEsol against r²SCAN+rVV10": {"on_each_member's_sign": {"agree": 3, "disagree": 0}, "on_each_pair's_order": {"agree": 3, "disagree": 0}, "mean_difference": -0.035, "mean_absolute_difference_as_percent_of_the_mean_size": 10.1, "mean_absolute_difference_in_changes_between_members_as_percent_of_their_mean_size": 4.5}, "LDA against r²SCAN+rVV10": {"on_each_member's_sign": {"agree": 3, "disagree": 0}, "on_each_pair's_order": {"agree": 3, "disagree": 0}, "mean_difference": 0.022, "mean_absolute_difference_as_percent_of_the_mean_size": 26.5, "mean_absolute_difference_in_changes_between_members_as_percent_of_their_mean_size": 25.9}, "one-shot HSE06 against r²SCAN+rVV10": {"on_each_member's_sign": {"agree": 3, "disagree": 0}, "on_each_pair's_order": {"agree": 3, "disagree": 0}, "mean_difference": -0.0507, "mean_absolute_difference_as_percent_of_the_mean_size": 14.6, "mean_absolute_difference_in_changes_between_members_as_percent_of_their_mean_size": 4.8}}}, {"quantity": "the solution energy in the middle, against the dopants' and the host's own compounds and free NH3 and H2O at 0 K, in eV for each atom of the first-named dopant", "methods_and_checks": ["Single points, in VASP unless another code is named, on r²SCAN+rVV10 structures that the learned potential PET-MAD searched, at 0 K with static nuclei. One-shot HSE06 is HSE06's energy and levels on r²SCAN+rVV10's orbitals, without self-consistency. Each member is in the lowest form that was found to keep its phase and its dopants' depth, and their sites in those needn't be alike. r²SCAN+rVV10's segregation energies, against 4 estimated from annealed surfaces (Y in ZrO2 and Al2O3, Ca in MgO and Mg in Al2O3): 143% off on average (our mark is 50%), and 3 are too large in size; 4 of 4 have the right sign. This missed our marks. Their trends across dopants, and the solution energies, are unchecked. A search with twice the effort, from another seed, found a lower form, by over 0.05 eV a cell, in 3 of 35 of the dopants' depths that keep their phase. The largest gain was 1.05 eV a cell, or 70% of their mean solution energy."], "members": [{"member": "1 Ga for Zn and 1 N for O", "note": "Its top is the polarisation's positive face.", "r²SCAN+rVV10": 1.514, "r²SCAN": 1.48, "PBEsol": 1.179, "LDA": 1.375, "one-shot HSE06": 1.295}, {"member": "1 In for Zn and 1 N for O", "note": "Its top is the polarisation's positive face.", "r²SCAN+rVV10": 2.365, "r²SCAN": 2.347, "PBEsol": 1.952, "LDA": 2.081, "one-shot HSE06": 2.165}], "agreement": {"margin": 0.03, "all methods": {"on_each_member's_sign": {"agree": 2, "disagree": 0}, "on_each_pair's_order": {"agree": 1, "disagree": 0}}, "r²SCAN against r²SCAN+rVV10": {"on_each_member's_sign": {"agree": 2, "disagree": 0}, "on_each_pair's_order": {"agree": 1, "disagree": 0}, "mean_difference": -0.026, "mean_absolute_difference_as_percent_of_the_mean_size": 1.3, "mean_absolute_difference_in_changes_between_members_as_percent_of_their_mean_size": 1.9}, "PBEsol against r²SCAN+rVV10": {"on_each_member's_sign": {"agree": 2, "disagree": 0}, "on_each_pair's_order": {"agree": 1, "disagree": 0}, "mean_difference": -0.374, "mean_absolute_difference_as_percent_of_the_mean_size": 19.3, "mean_absolute_difference_in_changes_between_members_as_percent_of_their_mean_size": 9.2}, "LDA against r²SCAN+rVV10": {"on_each_member's_sign": {"agree": 2, "disagree": 0}, "on_each_pair's_order": {"agree": 1, "disagree": 0}, "mean_difference": -0.212, "mean_absolute_difference_as_percent_of_the_mean_size": 10.9, "mean_absolute_difference_in_changes_between_members_as_percent_of_their_mean_size": 17.0}, "one-shot HSE06 against r²SCAN+rVV10": {"on_each_member's_sign": {"agree": 2, "disagree": 0}, "on_each_pair's_order": {"agree": 1, "disagree": 0}, "mean_difference": -0.21, "mean_absolute_difference_as_percent_of_the_mean_size": 10.8, "mean_absolute_difference_in_changes_between_members_as_percent_of_their_mean_size": 2.2}}}, {"quantity": "the solution energy in the top layer, against the dopants' and the host's own compounds and free NH3 and H2O at 0 K, in eV for each atom of the first-named dopant", "methods_and_checks": ["Single points, in VASP unless another code is named, on r²SCAN+rVV10 structures that the learned potential PET-MAD searched, at 0 K with static nuclei. One-shot HSE06 is HSE06's energy and levels on r²SCAN+rVV10's orbitals, without self-consistency. Each member is in the lowest form that was found to keep its phase and its dopants' depth, and their sites in those needn't be alike. r²SCAN+rVV10's segregation energies, against 4 estimated from annealed surfaces (Y in ZrO2 and Al2O3, Ca in MgO and Mg in Al2O3): 143% off on average (our mark is 50%), and 3 are too large in size; 4 of 4 have the right sign. This missed our marks. Their trends across dopants, and the solution energies, are unchecked. A search with twice the effort, from another seed, found a lower form, by over 0.05 eV a cell, in 3 of 35 of the dopants' depths that keep their phase. The largest gain was 1.05 eV a cell, or 70% of their mean solution energy."], "members": [{"member": "1 Ga for Zn and 1 N for O", "note": "Its top is the polarisation's positive face.", "r²SCAN+rVV10": 1.199, "r²SCAN": 1.134, "PBEsol": 0.827, "LDA": 1.075, "one-shot HSE06": 0.92}, {"member": "1 In for Zn and 1 N for O", "note": "Its top is the polarisation's positive face.", "r²SCAN+rVV10": 1.302, "r²SCAN": 1.251, "PBEsol": 0.986, "LDA": 1.119, "one-shot HSE06": 1.17}], "agreement": {"margin": 0.03, "all methods": {"on_each_member's_sign": {"agree": 2, "disagree": 0}, "on_each_pair's_order": {"agree": 1, "disagree": 0}}, "r²SCAN against r²SCAN+rVV10": {"on_each_member's_sign": {"agree": 2, "disagree": 0}, "on_each_pair's_order": {"agree": 1, "disagree": 0}, "mean_difference": -0.058, "mean_absolute_difference_as_percent_of_the_mean_size": 4.6, "mean_absolute_difference_in_changes_between_members_as_percent_of_their_mean_size": 13.6}, "PBEsol against r²SCAN+rVV10": {"on_each_member's_sign": {"agree": 2, "disagree": 0}, "on_each_pair's_order": {"agree": 1, "disagree": 0}, "mean_difference": -0.344, "mean_absolute_difference_as_percent_of_the_mean_size": 27.5, "mean_absolute_difference_in_changes_between_members_as_percent_of_their_mean_size": 54.4}, "LDA against r²SCAN+rVV10": {"on_each_member's_sign": {"agree": 2, "disagree": 0}, "on_each_pair's_order": {"agree": 1, "disagree": 0}, "mean_difference": -0.154, "mean_absolute_difference_as_percent_of_the_mean_size": 12.3, "mean_absolute_difference_in_changes_between_members_as_percent_of_their_mean_size": 57.3}, "one-shot HSE06 against r²SCAN+rVV10": {"on_each_member's_sign": {"agree": 2, "disagree": 0}, "on_each_pair's_order": {"agree": 1, "disagree": 0}, "mean_difference": -0.206, "mean_absolute_difference_as_percent_of_the_mean_size": 16.4, "mean_absolute_difference_in_changes_between_members_as_percent_of_their_mean_size": 142.7}}}]}